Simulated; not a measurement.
{"formula": "Mg5In2Ga5", "space_group": "C2/m", "property": "plasma frequency and Fermi velocity", "method": {"name": "r²SCAN", "program": "The DFT code and BoltzTraP2 26.3.1", "known_error": "In our tests on 28 metals, its plasma frequencies missed the measured ones by 13% in the median and were mostly too high, most of all in the magnets Fe and FeSn, at 1.7 and 2.6 times the measured."}, "notes": ["BoltzTraP2 interpolated the bands from 14696 irreducible k-points. The sums over the Fermi surface are at 300 K, without spin–orbit coupling. The plasma frequency is Drude's, unscreened. All electrons are taken to have one mean free path λ, which isn't calculated. Correlations that make electrons heavier are left out."], "caution": "The crystal's structure or ground state is in some doubt; see the notes after the results.", "structure": {"cell": {"a": 13.93, "b": 4.111, "c": 10.017, "beta": 122.78}, "sites": [["Mg", "2a", 0, 0, 0], ["Mg", "4i", 0.0932, 0, 0.7657], ["Mg", "4i", 0.1644, 0, 0.5214], ["In", "4i", 0.4165, 0, 0.7383], ["Ga", "2d", 0, 0.5, 0.5], ["Ga", "4i", 0.2508, 0, 0.2208], ["Ga", "4i", 0.3396, 0, 0.9849]], "relaxed_in": "r²SCAN", "starting_structure": "a calculated one from the Alexandria database"}, "values": {"plasma_frequency_eV": 6.85, "rms_fermi_velocity_1e5_m_per_s": 10.2, "resistivity_times_mean_free_path_1e-16_ohm_m2": 11.3, "lowest_plasma_frequency_eV": 6.02, "highest_plasma_frequency_eV": 7.27, "resistivity_times_mean_free_path_along_best_axis_1e-16_ohm_m2": 10.4, "resistivity_times_mean_free_path_along_worst_axis_1e-16_ohm_m2": 13.7}, "ground_state": {"method": "r²SCAN", "program": "dft", "energy_above_hull_meV_per_atom": 94, "magnetic_order": "none"}, "notes_on_the_results": {"notes": ["The plasma frequency is 7.27 eV at 7° from [10−1], 7.18 along b and 6.02 at 15° from [101], with a root mean square of 6.85. On their own k-mesh, these sums have 0.35 states per eV and atom at the Fermi level.", "The resistivity times λ is 10.4 × 10⁻¹⁶ Ω m² along b, 10.5 at 2° from [10−1] and 13.7 at 20° from [101], with a harmonic mean of 11.3.", "The remaining notes are on the crystal's structure and ground state.", "Started from a learned potential's guess instead, DFT relaxes the crystal into another form, with space group C2/m and 20.40 Å³ per atom, which is 11 meV per atom lower, and which the energy above the hull doesn't count."]}, "run_times": {"this_property": ["r²SCAN single point with band energies, 19 runs (12 atoms, 200 k-points): from 13 s (bands at 88 k-points) to 61 s (bands at 2,099 k-points) on 16 vCPUs (AMD EPYC), summing to 13 min.", "BoltzTraP2, band interpolation and Boltzmann transport, 4 runs (12 atoms, 8 bands): from 13 s (88 irreducible k-points) to 38 s (1,829 irreducible k-points) on 4 vCPUs (AMD EPYC), summing to 88 s.", "BoltzTraP2, band interpolation and Boltzmann transport, 2 runs (12 atoms, 8 bands): 2.2 min (5,201 irreducible k-points) and 12 min (14,696 irreducible k-points) on 32 vCPUs.", "Together these used 11 vCPU-hours."]}}